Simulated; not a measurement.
{"material": "amorphous Si₈₃Sr₁₇ oxynitride with 63% N", "family": "silicate glasses and oxynitrides", "design": {"base": "Si", "second": "Sr", "second_percent": 17, "third": null, "third_percent": 0, "fourth": null, "fourth_percent": 0, "nitrogen": 63}, "nominal_atomic_percent": {"N": 36.66, "O": 21.53, "Si": 34.7, "Sr": 7.11}, "method": "The learned potential PET-MAD-S 1.6 cooled 6 melts of about 98 atoms (starting temperature 3700 to 4300 K) at 81 to 94 K/ps, with its pressure corrected to DFT's, to 45% of their starting temperature, and then to 300 K in a few ps. r²SCAN+rVV10 then relaxed each glass's atoms and volume at 0 K. Springs kept the hot anions from pairing. So fast a quench leaves more disorder than a real glass has, and the composition may really crystallise or unmix. VASP then calculated the cells in r²SCAN+rVV10 at one k-point, without spin. A cell counts as relaxed if no force is over 0.15 eV/Å. A learned potential proposes how the ions follow a strain or a field, and directions in which it slides are pinned. That can leave one cell's modulus a fifth too high. The moduli are Voigt's averages, an upper bound. Neighbours are counted within 1.32 times the cation's usual distance to its three nearest anions, and their means are over the cations. The mean bond length averages each kind of bond's median. The formation energy is from the elements' crystals and molecules, whose runs had their own cutoff and k-meshes, with no correction. The electrons' responses are plain r²SCAN's. The spectrum is of independent electrons on a finer mesh, with the empty bands raised by HSE06's shift. Tauc's line is fitted where α is 30,000 to 200,000 per cm, and no gap is given where it ends well below the cells' lowest transitions. The index is at 633 nm, from ε∞ in a finite field, with that spectrum's dispersion.", "check_against_measurements": {"summary": "Against measurements on dense films and bulk glasses of oxides and oxynitrides, this method's mean error, and its root-mean-square error in a change, were: density 1% low and 5% (45 cases); Young's modulus 18% low and 21% (29 cases); index 1% high and 3% (34 cases); dielectric constant κ 3% low and 37% (76 cases); Tauc gap 13% low and 23% (31 cases, and 1 with no value). Over amorphous materials of all sorts, they were 1% high and 2% for 50 bond lengths, and 1% high and 13% for 53 coordination numbers. No formation energy or thermal conductivity was compared.", "properties": {"density": {"bar": "met", "least_change_taken_as_resolved": "12%"}, "Young's modulus": {"bar": "missed, with an error in a change of 21% (23% among films), against a bar of 11% and 64% for predicting no change", "least_change_taken_as_resolved": "26%"}, "refractive index": {"bar": "missed, with an error in a change of 4.1% among films, against a bar of 3.5% and 19% for predicting no change", "least_change_taken_as_resolved": "7%"}, "dielectric constant κ": {"bar": "missed, with an error in a change of 37% (45% among films), against a bar of 15% and 90% for predicting no change", "least_change_taken_as_resolved": "45%"}, "Tauc gap": {"bar": "missed, with an error in a change of 23%, against a bar of 9% and 39% for predicting no change", "least_change_taken_as_resolved": "26%"}, "mean bond length": {"bar": "missed, with an error in a change of 2.7% among films, against a bar of 2% and 22% for predicting no change", "least_change_taken_as_resolved": "4%"}, "mean coordination number": {"bar": "missed, with an error in a change of 13% (15% among films), against a bar of 10% and 69% for predicting no change", "least_change_taken_as_resolved": "17%"}}}, "density_g_per_cm3": {"mean": 3.19, "standard_error": 0.029, "cells": 6}, "youngs_modulus_gpa": {"mean": 143.828, "standard_error": 7.288, "cells": 6}, "refractive_index": {"mean": 1.858, "standard_error": 0.009, "cells": 4}, "static_dielectric_constant": {"mean": 8.739, "standard_error": 0.223, "cells": 4}, "tauc_gap_ev": {"mean": 4.712, "standard_error": 0.111, "cells": 4}, "mean_coordination": {"mean": 4.496, "standard_error": 0.053, "cells": 6}, "mean_bond_length_angstrom": {"mean": 1.977, "standard_error": 0.006, "cells": 6}, "formation_energy_ev_per_atom": {"mean": -1.793, "standard_error": 0.007, "cells": 6}, "reuss_lower_bound_on_youngs_modulus_gpa": 137.146, "neighbours": {"N": {"Si": {"number": 2.667, "median_distance_angstrom": 1.728}, "Sr": {"number": 0.792, "median_distance_angstrom": 2.762}}, "O": {"Si": {"number": 1.857, "median_distance_angstrom": 1.65}, "Sr": {"number": 0.992, "median_distance_angstrom": 2.66}}, "Si": {"N": {"number": 2.824, "median_distance_angstrom": 1.728}, "O": {"number": 1.147, "median_distance_angstrom": 1.65}}, "Sr": {"N": {"number": 4.071, "median_distance_angstrom": 2.762}, "O": {"number": 2.976, "median_distance_angstrom": 2.66}}}, "spectrum": {"note": "Near and below the gap it includes the defect states that so fast a quench leaves.", "photon_energy_ev": [3.7, 4.2, 4.7, 5.2, 5.7, 6.2, 6.7, 7.2, 7.7], "epsilon_2": [0.0, 0.021, 0.052, 0.161, 0.362, 0.742, 1.273, 1.775, 2.321]}, "notes_on_the_results": {"remarks": ["HSE06's highest filled and lowest empty levels at Γ, which may be a defect's, lie 3.92, 4.09, 3.85, 4.14 eV apart in the cells. It puts the six levels on each side of the gap 0.93 eV further apart, on average, than r²SCAN does.", "Tauc's line is fitted to the cells' mean r²SCAN spectrum of independent electrons, raised by that much, where α is 30,000 to 200,000 cm⁻¹. α first reaches 10,000 cm⁻¹ at 4.85 eV and 100,000 cm⁻¹ at 6.20 eV.", "The cells' own indices are 1.857, 1.857, 1.836, 1.880, and those cells' mean density is 3.201 g/cm³."]}, "run_times": ["melt and quench on the learned potential PET-MAD-S 1.6 (with VASP's single points, to correct its pressure), 6 runs (98 atoms): 2,588 to 6,222 s each on 4 vCPUs (AMD EPYC, Intel Xeon).", "r²SCAN+rVV10 relaxation in VASP, 6 runs (98 atoms): 203 to 602 s each on 16 vCPUs (AMD EPYC).", "r²SCAN response to a field in VASP, 4 runs (98 atoms): 977 to 1,237 s each on 16 vCPUs (AMD EPYC, Intel Xeon).", "r²SCAN+rVV10 force constants in VASP, 4 runs (98 atoms): 437 to 804 s each on 16 vCPUs (AMD EPYC, Intel Xeon).", "r²SCAN+rVV10 elastic constants in VASP, 6 runs (98 atoms): 571 to 799 s each on 16 vCPUs (AMD EPYC, Intel Xeon).", "HSE06 levels in VASP, 4 runs (98 atoms): 126 to 181 s each on 16 vCPUs (AMD EPYC).", "r²SCAN optical spectrum in VASP, 4 runs (98 atoms): 369 to 666 s each on 16 vCPUs (AMD EPYC, Intel Xeon)."]}